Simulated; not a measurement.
{"formula": "MnFeAlSi", "space_group": "Pmmm", "property": "electric field gradients and quadrupole couplings", "method": {"name": "r²SCAN", "program": "dft", "known_error": "In our tests on 74 crystals, none a known magnet or with a U, 83 quadrupole couplings lay typically 10% from the measured ones, but small ones can be far off, and in four salts with nearly degenerate d orbitals Fe's Mössbauer splittings were mostly 1.6 to 3 times too large."}, "notes": ["The gradients are for atoms at rest. Vzz is the tensor's principal value of largest size. A coupling is the size of eQVzz/h, for the isotope's tabulated quadrupole moment Q (Stone, IAEA, INDC(NDS)-0833, 2021).", "The gradients are those of the magnetic state, whose order, uneven filling of the orbitals or slight distortion can give a site a gradient or an asymmetry that the structure's symmetry forbids. Where it makes a site's atoms differ, the largest is given. An NQR line leaves out the hyperfine field of that order, which would split it.", "The remaining notes are on the crystal's structure and ground state.", "r²SCAN puts the magnetic metals Cr, Fe and Co too low in energy beside many of their compounds, so one that has been made can seem unstable, most of all where that element is among its competing phases.", "r²SCAN can give a metal moments that are too large, or that the real one lacks, and can choose the wrong order."], "caution": "Some of these results are doubtful; see the notes after them.", "values": {"sites": {"Mn": {"Vzz_1e21_V_per_m2": -3.66, "asymmetry": 0.95, "isotope": "55Mn", "quadrupole_coupling_size_MHz": 29.2, "highest_NQR_line_MHz": 7.78}, "Fe": {"Vzz_1e21_V_per_m2": -1.94, "asymmetry": 0.54}, "Al": {"Vzz_1e21_V_per_m2": -1.85, "asymmetry": 0.0, "Vzz_axis": "along a", "isotope": "27Al", "quadrupole_coupling_size_MHz": 6.55, "highest_NQR_line_MHz": 1.97}, "Si": {"Vzz_1e21_V_per_m2": 1.32, "asymmetry": 0.37}}}, "structure": {"cell": {"a": 3.629, "b": 3.634, "c": 3.74}, "sites": [["Mn", "1a", 0, 0, 0], ["Fe", "1g", 0, 0.5, 0.5], ["Al", "1d", 0.5, 0, 0.5], ["Si", "1f", 0.5, 0.5, 0]], "relaxed_in": "r²SCAN", "starting_structure": "a calculated one from the Alexandria database"}, "ground_state": {"method": "r²SCAN", "program": "dft", "energy_above_hull_meV_per_atom": 46, "magnetic_order": "antiferromagnetic"}, "notes_on_the_results": {"notes": ["By Löwdin's projections, Al's p orbital along the axis of Vzz holds 0.98 electrons, and the two across it 0.76 each on average. These counts move charge from anions to cations, so they compare only between sites with like neighbours, and to about 0.03 electron. In our tests such counts followed large changes of a gradient, but not always those of about 10%.", "At Mn, Fe and Si, a coarser mesh of k-points may change the gradient by up to a quarter, or by 0.04 × 10²¹ V/m² where it is small.", "Where the asymmetry is near 1, Vzz's sign and axis say little.", "The remaining notes are on the crystal's structure and ground state.", "The crystal's relaxation moved far from the starting structure."]}, "run_times": {"this_property": ["r²SCAN single point with electric field gradients, 2 runs (8 atoms, spin-polarised): 31 s (3,840 k-points) and 37 s (1,872 k-points) on 16 vCPUs (Intel Xeon).", "r²SCAN single point (8 atoms, 2,288 k-points, spin-polarised): 36 s on 16 vCPUs (Intel Xeon).", "Together these used 28 vCPU-minutes."]}}